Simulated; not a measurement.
{"formula": "CaIrAs", "space_group": "P2_13", "property": "relaxed structure and formation energy", "method": {"name": "r²SCAN", "program": "our DFT code", "known_error": "On compounds other than oxides and halides in our tests, it missed measured formation enthalpies by 0.06 eV per atom and volumes by 1.6% on average. Its competing phases and elements may have used any of our builds. Put on one zero, their energies agreed within 0.13 meV per atom in nine of ten, but about one magnetic run in fifty ended in another state."}, "notes": ["A learned potential took the relaxation's first steps, and DFT finished it. No distortion of lower symmetry was looked for, except any that an order of spins or orbitals brings, so the crystal may be unstable against one.", "The values with spin–orbit coupling rest on a further run, with no atom moved. All the others leave it out. In our tests on six compounds, our DFT code and VASP differed by 0.01 eV per atom on average in the coupling's effect on the formation energy.", "The hull is built from a list of measured and predicted phases of these elements, in the same method. Most of those were relaxed by a learned potential and then loosely by DFT, which in a few left the potential's cell as it was.", "In our tests the cohesive energies of 22 transition metals missed by 0.4 eV per atom on average, and a compound carries its elements' errors in proportion.", "The states at the Fermi level are averaged over about 0.1 eV.", "The formation energy is relative to fcc Ca, fcc Ir and black As (not its usual form).", "Our list of phases has no other structure of this formula, so none was compared."], "values": {"formation_energy_eV_per_atom": -0.855, "energy_above_hull_meV_per_atom": 34, "cohesive_energy_eV_per_atom": 4.88, "band_gap_eV": 0.0, "states_at_fermi_level_per_eV_per_atom": 0.2, "unenhanced_sommerfeld_coefficient_mJ_per_K2_per_mol_of_atoms": 0.47, "density_g_per_cm3": 7.86, "volume_Å3_per_atom": 21.64, "magnetic_order": "none", "formation_energy_with_spin_orbit_eV_per_atom": -0.836, "band_gap_with_spin_orbit_eV": 0.0, "states_at_fermi_level_with_spin_orbit_per_eV_per_atom": 0.2, "dimensions_of_bonding": 3, "is_polar": false, "nearest_neighbours_Å": {"Ir–As": 2.34, "Ca–As": 3.13}, "neighbours": {"Ca": "4 As (3 at 3.13 and 1 at 3.19 Å) and 3 Ir at 3.19 Å [CaAs₄, all to one side, with angles of 79 and 116°]", "Ir": "3 As at 2.34 Å [IrAs₃, with angles of 118°]", "As": "3 Ir at 2.34 Å and 4 Ca (3 at 3.13 and 1 at 3.19 Å)"}, "shortest_distances_of_other_pairs_Å": {"Ca–Ca": 3.91}, "lowest_mixture_of_other_formulas": [{"formula": "Ca4Ir8As7", "space_group": "P2_1/m", "share_of_atoms": 0.566, "formation_energy_eV_per_atom": -0.728, "structure_is_from": "the Materials Project"}, {"formula": "Ca4As3", "space_group": "Pbam", "share_of_atoms": 0.292, "formation_energy_eV_per_atom": -1.372, "structure_is_from": "the Materials Project"}, {"formula": "CaIr2", "space_group": "P6_3/mmc", "share_of_atoms": 0.143, "formation_energy_eV_per_atom": -0.545, "structure_is_by_analogy": true}], "energy_above_that_mixture_meV_per_atom": 34}, "structure": {"cell": {"a": 6.38}, "sites": [["Ca", "4a", 0.1131, 0.1131, 0.1131], ["Ir", "4a", 0.4246, 0.4246, 0.4246], ["As", "4a", 0.8247, 0.8247, 0.8247]], "relaxed_in": "r²SCAN", "before_relaxation": {"source": "a calculated one from the Alexandria database", "space_group": "P2_13", "cell": {"a": 6.432}, "sites": [["Ca", "4a", 0.1134, 0.1134, 0.1134], ["Ir", "4a", 0.4248, 0.4248, 0.4248], ["As", "4a", 0.8227, 0.8227, 0.8227]]}}, "notes_on_the_results": {"notes": ["Through its 4 As, Ca shares edges with 3 Ir, and corners with 12 Ca (Ca–As–Ca 77 to 134°) and 6 Ir. Through its 3 As, Ir shares edges with 3 Ca, and corners with 6 Ca and 6 Ir (Ir–As–Ir 118°).", "No lower state came from starting with parallel spins.", "Its electrons could fill whole bands, but these overlap the next by at least 0.91 eV."]}, "run_times": {"relaxation_and_ground_state": ["The learned potential PET-MAD, first guess at the structure, which DFT may not use (12 atoms): 14 s on 4 vCPUs (AMD EPYC).", "Our DFT code, r²SCAN single point, 5 runs (12 atoms): from 15 s (128 k-points, light settings) to 36 s (432 k-points) on 4 vCPUs (Intel Xeon), summing to 2.0 min.", "Our DFT code, r²SCAN relaxation (12 atoms, 128 k-points, 5 steps): 31 s on 4 vCPUs (Intel Xeon).", "Our DFT code, r²SCAN single point with band energies (12 atoms, 250 k-points, bands at 60 k-points): 28 s on 16 vCPUs (Intel Xeon).", "Our DFT code, r²SCAN single point with density of states (12 atoms, 5×5×5 k-mesh, 10×10×10 k-mesh for the density of states): 28 s on 16 vCPUs (Intel Xeon).", "Our DFT code, r²SCAN+SOC single point with density of states (12 atoms, 5×5×5 k-mesh, 10×10×10 k-mesh for the density of states): 54 s on 16 vCPUs (Intel Xeon).", "Together these used 40 vCPU-minutes."]}}